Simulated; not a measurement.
{"formula": "WS2", "space_group": "P6_3/mmc", "property": "point defect", "of": {"defect": "S on W's site"}, "method": {"name": "r²SCAN+rVV10 supercell at one k-point, searched from several starting structures in PBEsol, corrected for its size, and set against HSE06's band edges, with the energies of the states that are stable or nearly so from a larger supercell of 114 atoms", "program": "VASP 6.6.1, with our DFT code for the band edges and the permittivity, and pydefect 0.10.1 for the correction", "known_error": "This sort of defect wasn't checked systematically, but donors' levels deeper than 0.1 eV were 0.4 eV from measured ones on average, and anion vacancies' 0.6 eV; formation energies were 0.5 eV off for Schottky and Frenkel pairs, nearly all in halides, and a like calculation of neutral oxygen vacancies was 0.8 eV off; those tests had no larger supercell."}, "notes": ["Charges from +2 to −2 were calculated, in a supercell of 54 atoms whose images lie 9.5 Å apart. There, at one mean-value k-point, away from Γ, VASP relaxed 17 defect structures with PBEsol, and then, with r²SCAN+rVV10, the best at each charge that the defect held. A relaxation stops, often at its first step in the second functional, once it is predicted to gain under 4 meV more in the first or 8 meV in the second, and that gain is counted. One that runs out of steps may have up to 50 meV left. The size correction (after Kumagai and Oba) uses a static permittivity of 5.4 to 13.3 by axis.", "The remaining notes are on the crystal's structure and ground state.", "The gap in r²SCAN+rVV10 is typically 20 to 30% too narrow, by our tests."], "caution": "Some of these results are doubtful; see the notes after them.", "structure": {"cell": {"a": 3.17, "c": 12.492}, "sites": [["W", "2c", "1/3", "2/3", 0.25], ["S", "4f", "1/3", "2/3", 0.6249]], "relaxed_in": "r²SCAN+rVV10", "starting_structure": "a measured one from the Crystallography Open Database"}, "values": {"host_band_gap_eV": 1.58, "stable_charges": [0, -1, -2], "transition_levels": [{"charges": "0/-1", "above_valence_band_eV": 0.88, "below_conduction_band_eV": 0.7}, {"charges": "-1/-2", "above_valence_band_eV": 1.54, "below_conduction_band_eV": 0.03}], "formation_energy_with_fermi_level_at_valence_band_top_eV": {"+2": 4.16, "+1": 3.83, "0": 3.45, "-1": 4.33, "-2": 5.87}, "formation_energy_with_fermi_level_in_mid_gap_eV": 3.45, "growth_for_these_energies": {"favours_the_defect": "most", "chemical_potentials_from_elements_at_0_K_eV": {"S": 0.0, "W": -2.75}, "in_equilibrium_with": ["elemental S"]}, "opposite_growth": {"chemical_potentials_from_elements_at_0_K_eV": {"S": -1.38, "W": 0.0}, "in_equilibrium_with": ["elemental W"], "adds_to_formation_energy_eV": 4.12}, "unpaired_electrons": {"0": 0, "-1": 1, "-2": 0}, "capture_of_a_carrier": {"charge_before": -1, "captures": "hole", "zero_phonon_line_eV": 0.88, "relaxation_energy_eV": 0.03, "mean_phonon_energy_meV": null, "huang_rhys_factor": null, "classical_barrier_to_nonradiative_capture_eV": null, "emission_peak_if_radiative_eV": 0.85, "emission_width_at_300_K_eV": 0.09}}, "ground_state": {"method": "r²SCAN+rVV10", "program": "our DFT code", "energy_above_hull_meV_per_atom": 0, "magnetic_order": "none"}, "notes_on_the_results": {"notes": ["Aligned by the mean electrostatic potential, HSE06's valence-band top lies 0.23 eV below r²SCAN+rVV10's, and its conduction-band bottom 0.20 eV above r²SCAN+rVV10's, whose gap is 1.15 eV with the supercell's settings. These values leave out spin–orbit coupling, which narrows the ground state's gap by 0.05 eV. Unless it is said below, a deep level stays put while those edges move, so its depth changes by that edge's shift.", "With r²SCAN+rVV10, VASP also relaxed the states that are stable or nearly so in a larger supercell, of 114 atoms whose images lie 13.8 Å apart, and corrected them likewise. That changed their energies by +0.09 eV at +1, +0.02 eV at 0, +0.04 eV at −1 and +0.07 eV at −2. The results include those changes, while the structures, the relaxation that follows a capture and any other state's energy are the first cell's. Counting from the valence-band top, the first cell alone gave (0/−1) at 0.86 eV; (−1/−2) at 1.51 eV.", "No positive state was found to be stable in the gap (though the crossing (+1/0) lies only 0.39 eV inside the valence band).", "At a charge of 0, it has 4 S at 2.29 Å and 2 W at 2.60 Å, where W had 6 S at 2.41 Å, and lies 0.7 Å off the site. At a charge of −1, with one unpaired electron and 63% of the atoms' spin on two W, it has 4 S at 2.30 Å and 2 W at 2.60 Å, where W had 6 S at 2.41 Å, and lies 0.7 Å off the site. At a charge of −2, it has 4 S at 2.27 to 2.31 Å and 2 W at 2.62 Å, where W had 6 S at 2.41 Å, and lies 0.7 Å off the site.", "At a charge of −1 the defect can capture a hole from the valence-band top, which frees 0.88 eV. The atoms then move, by 0.5 amu^½ Å in mass-weighted distance, and give 0.03 eV to phonons, so the emission peaks at 0.85 eV. They relax too little within the cell for the phonons' energy to be told from noise, but by a classical estimate the band is 0.09 eV wide at half its height at 300 K. As it came, that energy is 42 meV, for a Huang–Rhys factor of 0.6, which is only for information. The two states' parabolas cross 6.9 eV up, which is the classical barrier to capture without light. Any error in HSE06's gap passes into these energies. With so little relaxation the barrier can't be told from noise either. In our tests in GaN, this method's emission peaks were 0.15 to 0.9 eV too low.", "That near the conduction-band bottom, and at so high a charge, (−1/−2) may not lie in the gap at all, given the error of the correction for the cell's size.", "At a charge of +2 and +1, where it isn't stable, the last carriers may be the band's own, which only so small a cell holds near the defect. The level (−1/−2) lies inside r²SCAN's own conduction band, and would leave the gap if it moved with that edge to HSE06's. Only the nearest neighbours are listed, so longer bonds may be left out."]}, "run_times": {"this_property": ["Our DFT code, r²SCAN single point, 2 runs (6 atoms): 5 s (98 k-points) and 5 s (432 k-points) on 4 vCPUs (AMD EPYC).", "Our DFT code, r²SCAN single point with band energies, 4 runs (6 atoms): from 4 s (98 k-points, bands at 7 k-points) to 5 s (98 k-points, bands at 21 k-points) on 4 vCPUs (AMD EPYC), summing to 18 s.", "Our DFT code, HSE06 single point with band energies (6 atoms, 243 k-points, bands at 4 k-points): 33 s on 16 vCPUs (AMD EPYC).", "Our DFT code, r²SCAN DFPT Γ-point phonons, permittivity and Born charges with their ground state (6 atoms, 243 k-points, 243-point k-mesh for the density and further k-points of its own for the field's response): 18 s on 16 vCPUs (AMD EPYC).", "pydefect, finite-size charge corrections, 19 runs: 2 to 5 s each on 4 vCPUs, summing to 49 s.", "Its runs, timed or not, include those on the perfect crystal, and any on an element, but not those behind its hull of competing phases."]}}